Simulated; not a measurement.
{"formula": "AuGeS", "space_group": "Pca2_1", "property": "optical response and colour of a metal", "method": {"name": "r²SCAN", "program": "dft", "known_error": "In our tests on 21 metals, its reflectance near 633 nm missed the measured one by 4 percentage points in the median, but by 19 to 28 in copper, TiN and AuAl₂, and in an earlier test by 38 in VN."}, "notes": ["The spectrum is that of independent particles, without local fields or spin–orbit coupling. The free electrons' damping isn't calculated, but taken as 0.1 eV. The transitions between bands are smeared by 0.1 eV, and their lifetimes, which would smooth peaks and dips, are left out.", "A reflectance is a flat surface's at normal incidence, and the colour is that of its mirror reflection in daylight. They and ε are means over polarisations. The film is free-standing and has that mean ε, and the sunlight is AM1.5G. The sphere is far smaller than the wavelength, and a value for a range is a mean over photon energy. The dip is the lowest clear local minimum from 390 to 750 nm, and its place is only rough.", "r²SCAN puts the filled d bands of Au too high, so any transitions from them begin too low, in a true metal by some tenths of an eV.", "The lowest plasmon is taken as the first energy at which ε₁ rises through zero with an ε₂ under 2, or under 5 if that zero is sharp. The strongest peak of energy loss can lie far higher. Over 8 eV ε₁ often grazes zero, so the plasmon can be many eV wide, and another zero could have counted. Its energy hasn't been tested against measurement."], "structure": {"cell": {"a": 6.076, "b": 6.112, "c": 6.367}, "sites": [["Au", "4a", 0.0065, 0.2452, 0], ["Ge", "4a", 0.1055, 0.1373, 0.3847], ["S", "4a", 0.1136, 0.6398, 0.0866]], "relaxed_in": "r²SCAN", "starting_structure": "a calculated one from the Alexandria database"}, "values": {"unscreened_plasma_energy_of_free_electrons_eV": 2.84, "least_unscreened_plasma_energy_over_polarisations_eV": 2.27, "polarisation_of_plasmon_and_onset": "along c", "lowest_plasmon_eV": 17.56, "interband_onset_eV": null, "reflectance_percent": {"450 nm": 43, "550 nm": 52, "633 nm": 53, "650 nm": 53}, "permittivity_at_633_nm": {"ε1": 6.9, "ε2": 24}, "dip_in_reflectance": {"wavelength_nm": 420, "reflectance_percent": 41}, "interband_ε2": {"0.5 eV": 42, "0.75 eV": 23, "1 eV": 15, "1.25 eV": 13, "1.5 eV": 9.7, "2 eV": 23, "3 eV": 12, "5 eV": 6.4}, "colour_CIELAB": {"L*": 77, "a*": -2, "b*": 8, "C*": 8}, "sunlight_absorbed_by_an_opaque_piece_percent": 51, "daylight_through_a_10_nm_film_percent": 23, "width_of_hyperbolic_range_eV": 0.0, "absorption_of_a_small_sphere_in_water_um2_per_um3": {"400 to 700 nm": 14, "700 to 1350 nm": 5.2}, "mean_interband_ε2_from_800_to_2500_nm": 18}, "ground_state": {"method": "r²SCAN", "program": "dft", "energy_above_hull_meV_per_atom": 67, "magnetic_order": "none"}, "notes_on_the_results": {"notes": ["The free electrons' plasma energy is 2.84 eV (2.3 along a, 2.5 along b and 3.6 along c). The plasmon is given for light polarised along c, where the crystal conducts best. That polarisation's ε₁ first rises through zero at 1.14 eV, but with an ε₂ of 6.9 that is too damped to count as a plasmon. The lowest zero that is sharp, or has little loss, is the plasmon at 17.56 eV.", "Up to 8 eV, the mean ε₂ of the transitions between bands has local peaks of 25 at 1.9 eV and 15 at 3.4 eV. For light polarised along c, the ε₂ of the transitions between bands is already over 1 at 0.3 eV, the lowest energy that is looked at, so no onset is given. A clear window, in which it stays under 1 just above the plasmon, is looked for only where the plasmon lies under 5 eV.", "At 633 nm, depending on the polarisation, it reflects 53% along a, 50% along b and 55% along c, a contrast of 5 points.", "Between 0.5 and 5 eV, a small sphere of it in water absorbs with its most prominent peak at 1.12 eV, where its cross-section for each volume is 8.3 μm² per μm³ and ε is −1.1 + 7.2i for the polarisation that absorbs most. By 5 eV that cross-section has risen further, to 68. The sphere's plasmon needs ε₁ near −3.5 and a small ε₂.", "From 0.36 eV to 1.14 eV, ε₁ is negative for one polarisation and positive for another, and that is the widest of several such stretches. But to count as hyperbolic it has to be larger in size than ε₂ in both, and no such range is 0.05 eV wide. Within that stretch it comes nearest at 0.99 eV, where ε is 14 + 19i along a, 2.9 + 20i along b and −8.2 + 10i along c."]}, "run_times": {"this_property": ["r²SCAN single point with independent-particle optics (12 atoms, 250 k-points, 149 bands, k·p interpolation between the k-points): 2.5 min on 4 vCPUs (AMD EPYC)."]}}